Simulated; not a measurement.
{"formula": "AlF3", "space_group": "Cmcm", "property": "infrared spectrum", "method": {"name": "r²SCAN, from the harmonic vibrations at Γ and the Born charges", "program": "dft", "known_error": "In our tests of r²SCAN on 200 measured infrared and Raman lines of 41 crystals, half of the frequencies were within 1.6% and nine in ten within 7%, soft ones worst, but no intensity was compared with a measurement."}, "notes": ["By symmetry, the optical modes are 8Ag + 7B1g + 5B2g + 7B3g, seen in Raman spectra alone; 11B1u + 12B2u + 10B3u, seen in infrared spectra alone; and 9Au, seen in neither.", "The lines are at their harmonic, transverse frequencies. Stability away from Γ wasn't calculated. Intensities are areas, averaged over directions and for a mole of the formula as it's written. A relative one has the largest as 100, and is null where symmetry forbids the line. Brackets give the direction of the field that is absorbed. Only the main shares of the kinetic energy are given. A line with no motion named may still stretch bonds.", "The remaining notes are on the crystal's structure and ground state.", "A real form can lie above another if it is made at high pressure or temperature. DFT can also misrank two forms, as r²SCAN puts rutile above anatase, and hcp Co above bcc.", "The gap of a halide in r²SCAN is typically 25 to 35% too narrow, by our tests."], "structure": {"cell": {"a": 6.927, "b": 11.936, "c": 7.083}, "sites": [["Al", "4a", 0, 0, 0], ["Al", "8d", 0.25, 0.25, 0], ["F", "4c", 0, 0.0274, 0.25], ["F", "8f", 0, 0.2861, 0.0355], ["F", "8g", 0.2223, 0.7269, 0.25], ["F", "16h", 0.1841, 0.1051, 0.5313]], "relaxed_in": "r²SCAN", "starting_structure": "a measured one from the Crystallography Open Database"}, "values": {"infrared_active_lines": 33, "strongest_line_cm-1": 654, "its_intensity_km_per_mol": 241, "total_intensity_km_per_mol": 1431, "highest_polar_longitudinal_frequency_cm-1": 797, "lines": [{"frequency_cm-1": 71, "symmetry": "B1g", "relative_intensity": null, "raman_active": true, "kinetic_energy": "F 100%"}, {"frequency_cm-1": 94, "symmetry": "Ag", "relative_intensity": null, "raman_active": true, "kinetic_energy": "F 100%"}, {"frequency_cm-1": 118, "symmetry": "Ag", "relative_intensity": null, "raman_active": true, "kinetic_energy": "F 100%"}, {"frequency_cm-1": 126, "symmetry": "Au", "relative_intensity": null, "raman_active": false, "kinetic_energy": "F 67%, Al 33%"}, {"frequency_cm-1": 128, "symmetry": "B1u (∥ c)", "relative_intensity": 0, "raman_active": false, "kinetic_energy": "F 67%, Al 33%"}, {"frequency_cm-1": 149, "symmetry": "B3u (∥ a)", "relative_intensity": 0, "raman_active": false, "kinetic_energy": "F 70%, Al 30%"}, {"frequency_cm-1": 169, "symmetry": "B1u (∥ c)", "relative_intensity": 0, "raman_active": false, "kinetic_energy": "F 65%, Al 35%"}, {"frequency_cm-1": 170, "symmetry": "Au", "relative_intensity": null, "raman_active": false, "kinetic_energy": "F 63%, Al 37%"}, {"frequency_cm-1": 208, "symmetry": "B3u (∥ a)", "relative_intensity": 0, "raman_active": false, "kinetic_energy": "F 90%"}, {"frequency_cm-1": 212, "symmetry": "B2u (∥ b)", "relative_intensity": 0, "raman_active": false, "kinetic_energy": "F 90%"}, {"frequency_cm-1": 225, "symmetry": "B2g", "relative_intensity": null, "raman_active": true, "kinetic_energy": "F 100%"}, {"frequency_cm-1": 236, "symmetry": "B3g", "relative_intensity": null, "raman_active": true, "kinetic_energy": "F 100%"}, {"frequency_cm-1": 237, "symmetry": "B1g", "relative_intensity": null, "raman_active": true, "kinetic_energy": "F 100%"}, {"frequency_cm-1": 238, "symmetry": "B2u (∥ b)", "relative_intensity": 0, "raman_active": false, "kinetic_energy": "F 96%"}, {"frequency_cm-1": 247, "symmetry": "Ag", "relative_intensity": null, "raman_active": true, "kinetic_energy": "F 100%"}, {"frequency_cm-1": 253, "symmetry": "B3u (∥ a)", "relative_intensity": 0, "raman_active": false, "kinetic_energy": "F 94%"}, {"frequency_cm-1": 258, "symmetry": "Au", "relative_intensity": null, "raman_active": false, "kinetic_energy": "Al 76%, F 24%"}, {"frequency_cm-1": 258, "symmetry": "B2u (∥ b)", "relative_intensity": 1, "raman_active": false, "kinetic_energy": "F 93%"}, {"frequency_cm-1": 262, "symmetry": "B1g", "relative_intensity": null, "raman_active": true, "kinetic_energy": "F 100%"}, {"frequency_cm-1": 262, "symmetry": "B2u (∥ b)", "relative_intensity": 0, "raman_active": false, "kinetic_energy": "F 93%"}, {"frequency_cm-1": 267, "symmetry": "B3g", "relative_intensity": null, "raman_active": true, "kinetic_energy": "F 100%"}, {"frequency_cm-1": 270, "symmetry": "Ag", "relative_intensity": null, "raman_active": true, "kinetic_energy": "F 100%"}, {"frequency_cm-1": 274, "symmetry": "B3g", "relative_intensity": null, "raman_active": true, "kinetic_energy": "F 100%"}, {"frequency_cm-1": 279, "symmetry": "B3u (∥ a)", "relative_intensity": 2, "raman_active": false, "kinetic_energy": "F 95%"}, {"frequency_cm-1": 279, "symmetry": "B1g", "relative_intensity": null, "raman_active": true, "kinetic_energy": "F 100%"}, {"frequency_cm-1": 285, "symmetry": "B2g", "relative_intensity": null, "raman_active": true, "kinetic_energy": "F 100%"}, {"frequency_cm-1": 287, "symmetry": "B1u (∥ c)", "relative_intensity": 0, "raman_active": false, "kinetic_energy": "F 62%, Al 38%"}, {"frequency_cm-1": 290, "symmetry": "B1u (∥ c)", "relative_intensity": 0, "raman_active": false, "kinetic_energy": "F 53%, Al 47%"}, {"frequency_cm-1": 290, "symmetry": "Au", "relative_intensity": null, "raman_active": false, "kinetic_energy": "F 51%, Al 49%"}, {"frequency_cm-1": 297, "symmetry": "Au", "relative_intensity": null, "raman_active": false, "kinetic_energy": "F 60%, Al 40%"}, {"frequency_cm-1": 300, "symmetry": "B2u (∥ b)", "relative_intensity": 2, "raman_active": false, "kinetic_energy": "F 94%"}, {"frequency_cm-1": 324, "symmetry": "B3u (∥ a)", "relative_intensity": 24, "raman_active": false, "kinetic_energy": "F 57%, Al 43%"}, {"frequency_cm-1": 331, "symmetry": "B3u (∥ a)", "relative_intensity": 36, "raman_active": false, "kinetic_energy": "F 58%, Al 42%"}, {"frequency_cm-1": 334, "symmetry": "B2u (∥ b)", "relative_intensity": 60, "raman_active": false, "kinetic_energy": "F 61%, Al 39%"}, {"frequency_cm-1": 341, "symmetry": "B1u (∥ c)", "relative_intensity": 78, "raman_active": false, "kinetic_energy": "F 58%, Al 42%"}, {"frequency_cm-1": 363, "symmetry": "B1u (∥ c)", "relative_intensity": 8, "raman_active": false, "kinetic_energy": "F 91%"}, {"frequency_cm-1": 373, "symmetry": "B1g", "relative_intensity": null, "raman_active": true, "kinetic_energy": "F 100%"}, {"frequency_cm-1": 374, "symmetry": "Ag", "relative_intensity": null, "raman_active": true, "kinetic_energy": "F 100%"}, {"frequency_cm-1": 375, "symmetry": "B2u (∥ b)", "relative_intensity": 0, "raman_active": false, "kinetic_energy": "F 98%"}, {"frequency_cm-1": 380, "symmetry": "Ag", "relative_intensity": null, "raman_active": true, "kinetic_energy": "F 100%"}, {"frequency_cm-1": 396, "symmetry": "B3g", "relative_intensity": null, "raman_active": true, "kinetic_energy": "F 100%"}, {"frequency_cm-1": 407, "symmetry": "Ag", "relative_intensity": null, "raman_active": true, "kinetic_energy": "F 100%"}, {"frequency_cm-1": 470, "symmetry": "B2g", "relative_intensity": null, "raman_active": true, "kinetic_energy": "F 100%", "motion": "stretches Al–F"}, {"frequency_cm-1": 472, "symmetry": "B1g", "relative_intensity": null, "raman_active": true, "kinetic_energy": "F 100%", "motion": "stretches Al–F"}, {"frequency_cm-1": 479, "symmetry": "B2g", "relative_intensity": null, "raman_active": true, "kinetic_energy": "F 100%", "motion": "stretches Al–F"}, {"frequency_cm-1": 481, "symmetry": "B3g", "relative_intensity": null, "raman_active": true, "kinetic_energy": "F 100%", "motion": "stretches Al–F"}, {"frequency_cm-1": 559, "symmetry": "B3u (∥ a)", "relative_intensity": 0, "raman_active": false, "kinetic_energy": "Al 95%", "motion": "stretches Al–F"}, {"frequency_cm-1": 559, "symmetry": "B2u (∥ b)", "relative_intensity": 2, "raman_active": false, "kinetic_energy": "Al 95%", "motion": "stretches Al–F"}, {"frequency_cm-1": 569, "symmetry": "B1u (∥ c)", "relative_intensity": 5, "raman_active": false, "kinetic_energy": "Al 87%", "motion": "stretches Al–F"}, {"frequency_cm-1": 572, "symmetry": "Au", "relative_intensity": null, "raman_active": false, "kinetic_energy": "Al 87%", "motion": "stretches Al–F"}, {"frequency_cm-1": 583, "symmetry": "B1u (∥ c)", "relative_intensity": 0, "raman_active": false, "kinetic_energy": "Al 99%", "motion": "stretches Al–F"}, {"frequency_cm-1": 605, "symmetry": "B2u (∥ b)", "relative_intensity": 58, "raman_active": false, "kinetic_energy": "Al 78%, F 22%", "motion": "stretches Al–F"}, {"frequency_cm-1": 605, "symmetry": "B3u (∥ a)", "relative_intensity": 62, "raman_active": false, "kinetic_energy": "Al 78%, F 22%", "motion": "stretches Al–F"}, {"frequency_cm-1": 623, "symmetry": "B2u (∥ b)", "relative_intensity": 0, "raman_active": false, "kinetic_energy": "Al 95%", "motion": "stretches Al–F"}, {"frequency_cm-1": 627, "symmetry": "B3g", "relative_intensity": null, "raman_active": true, "kinetic_energy": "F 100%", "motion": "stretches Al–F"}, {"frequency_cm-1": 633, "symmetry": "B2u (∥ b)", "relative_intensity": 16, "raman_active": false, "kinetic_energy": "Al 82%, F 18%", "motion": "stretches Al–F"}, {"frequency_cm-1": 633, "symmetry": "B1u (∥ c)", "relative_intensity": 0, "raman_active": false, "kinetic_energy": "F 70%, Al 30%", "motion": "stretches Al–F"}, {"frequency_cm-1": 633, "symmetry": "Au", "relative_intensity": null, "raman_active": false, "kinetic_energy": "F 69%, Al 31%", "motion": "stretches Al–F"}, {"frequency_cm-1": 638, "symmetry": "Ag", "relative_intensity": null, "raman_active": true, "kinetic_energy": "F 100%", "motion": "stretches Al–F"}, {"frequency_cm-1": 640, "symmetry": "B1g", "relative_intensity": null, "raman_active": true, "kinetic_energy": "F 100%", "motion": "stretches Al–F"}, {"frequency_cm-1": 642, "symmetry": "B3u (∥ a)", "relative_intensity": 68, "raman_active": false, "kinetic_energy": "F 64%, Al 36%", "motion": "stretches Al–F"}, {"frequency_cm-1": 643, "symmetry": "Au", "relative_intensity": null, "raman_active": false, "kinetic_energy": "F 75%, Al 25%", "motion": "stretches Al–F"}, {"frequency_cm-1": 644, "symmetry": "B2u (∥ b)", "relative_intensity": 55, "raman_active": false, "kinetic_energy": "F 58%, Al 42%", "motion": "stretches Al–F"}, {"frequency_cm-1": 646, "symmetry": "B1u (∥ c)", "relative_intensity": 15, "raman_active": false, "kinetic_energy": "F 75%, Al 25%", "motion": "stretches Al–F"}, {"frequency_cm-1": 649, "symmetry": "Au", "relative_intensity": null, "raman_active": false, "kinetic_energy": "F 76%, Al 24%", "motion": "stretches Al–F"}, {"frequency_cm-1": 654, "symmetry": "B1u (∥ c)", "relative_intensity": 100, "raman_active": false, "kinetic_energy": "F 77%, Al 23%", "motion": "stretches Al–F"}, {"frequency_cm-1": 655, "symmetry": "B3u (∥ a)", "relative_intensity": 1, "raman_active": false, "kinetic_energy": "F 77%, Al 23%", "motion": "stretches Al–F"}, {"frequency_cm-1": 683, "symmetry": "B3g", "relative_intensity": null, "raman_active": true, "kinetic_energy": "F 100%", "motion": "stretches Al–F"}, {"frequency_cm-1": 684, "symmetry": "B2g", "relative_intensity": null, "raman_active": true, "kinetic_energy": "F 100%", "motion": "stretches Al–F"}]}, "ground_state": {"method": "r²SCAN", "program": "dft", "energy_above_hull_meV_per_atom": 8, "magnetic_order": "none"}, "notes_on_the_results": {"notes": ["The Born charges, as means over directions and each element's atoms, are 2.91 for Al and −0.97 for F.", "The remaining notes are on the crystal's structure and ground state.", "The crystal lies 8 meV per atom above another structure of this formula, a measured one (COD 1000467) in space group R-3c."]}, "run_times": {"this_property": ["r²SCAN DFPT Γ-point phonons, permittivity and Born charges with their ground state (24 atoms, 36 k-points, 36-point k-mesh for the density and further k-points of its own for the field's response): 34 s on 16 vCPUs (AMD EPYC)."]}}